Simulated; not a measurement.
{"formula": "KTl2BSe3", "space_group": "P2_1/m", "property": "refractive index and optical absorption", "method": {"name": "r²SCAN+rVV10 by independent particles, moved to HSE06's gap, without excitons, local fields, phonons or spin–orbit coupling", "program": "dft", "known_error": "In our tests on 54 crystals with direct gaps over 1.2 eV, it missed the refractive index measured below the gap by 3% on average, while Abbe numbers were about a quarter too high, and absorption near the edge was often only half the measured."}, "notes": ["Local fields, which are strong in a molecule or a molecular ion, would lower the index most along its bonds, and can halve the birefringence. If p, d or f levels of Tl form a band edge, spin–orbit coupling mixes them, which can brighten a weak or forbidden transition, though not one that parity forbids, and can shrink the spread between polarisations.", "The onsets share the error of HSE06's gap. In our tests on 56 compounds of Tl, Pb or Bi, HSE06 without spin–orbit coupling missed the measured gap by 0.5 eV on average, and was usually too wide.", "Coordinates of k are in the reciprocal axes of the conventional cell.", "The remaining notes are on the crystal's structure and ground state.", "The gap in r²SCAN+rVV10 is typically 20 to 30% too narrow, by our tests.", "With spin–orbit coupling a gap in r²SCAN+rVV10 is usually too narrow, so it needn't be nearer the real one than the gap without."], "caution": "Some of these results are doubtful; see the notes after them.", "values": {"refractive_index_at_long_wavelengths": 2.68, "electronic_permittivity": 7.2, "refractive_index_at_589_nm": 3.15, "refractive_index_at_589_nm_by_polarisation": {"at 37° from a": 2.74, "at 44° from c": 3.14, "along b": 3.54}, "birefringence_at_long_wavelengths": 0.373, "birefringence_at_589_nm": 0.797, "abbe_number": null, "onset_of_direct_absorption_at_1_per_μm_eV": 2.06, "onset_above_band_gap_eV": 0.53, "onset_of_direct_absorption_at_10_per_μm_eV": 2.64, "direct_absorption_at_589_nm_per_μm": 1.5, "efficiency_of_an_ideal_solar_cell_0.5_μm_thick_by_direct_absorption_percent": 15.9}, "structure": {"cell": {"a": 5.58, "b": 10.082, "c": 6.862, "beta": 96.5}, "sites": [["K", "2e", 0.221, 0.25, 0.0422], ["Tl", "4f", 0.2554, 0.5489, 0.6547], ["B", "2e", 0.6064, 0.25, 0.7355], ["Se", "2e", 0.3222, 0.25, 0.5371], ["Se", "4f", 0.2603, 0.5823, 0.1614]], "relaxed_in": "r²SCAN+rVV10", "starting_structure": "a calculated one, made by putting other elements into a structure from the Materials Project or the Crystallography Open Database and relaxing it with the learned potential PET-OMat"}, "ground_state": {"method": "r²SCAN+rVV10", "program": "dft", "energy_above_hull_meV_per_atom": 9, "magnetic_order": "none"}, "notes_on_the_results": {"notes": ["Every transition is moved up by 0.26 eV, which makes the least direct gap 1.53 eV, as in HSE06. That is also its band gap.", "The transition across r²SCAN+rVV10's least direct gap, at a point near k = (0.05, 0, −0.45), is weak: its Kane energy 2|p|²/m is 0.01 eV, as a mean over polarisations. The first transition at that point whose mean Kane energy is 1 eV or more lies 1.21 eV higher.", "Direct absorption that is under 1 per μm, but can still matter in a thick piece, begins at the least direct gap of 1.53 eV.", "Some polarisation reaches 1 per μm at 2.00 eV, and at 2.53 eV all of them do, a spread of 0.53 eV. The first polarisation lies along b and the last at 24° from a, 90° apart.", "Up to 9 eV, the mean ε₂, smoothed by 0.1 eV, has a peak of 11 at 4.1 eV.", "Light of 589 nm lies above the direct gap, so the index there is the real part of a complex one, which we haven't tested and which can change fast with the wavelength. The mean index rises by 0.3740 from 656 to 486 nm, for an Abbe number of 5.8, which doesn't count, since the crystal absorbs at or near those wavelengths.", "Sunlight (AM1.5G) offers 28.1 mA/cm² above the band gap of 1.53 eV, of which a film 500 nm thick on a mirror, with no reflection at its front, absorbs 14.3. With only the radiative loss of a perfect absorber with that gap, a film's efficiency would be 15.9%.", "Spin–orbit coupling, which is left out, narrows the least direct gap by 0.23 eV, and may move the onsets by as much. The absorption at 589 nm could then be much stronger."]}, "run_times": {"this_property": ["HSE06 single point with band energies (14 atoms, 40 k-points, bands at 6 k-points): 28 s on 32 vCPUs (Intel Xeon).", "r²SCAN+rVV10 single point with independent-particle optics (14 atoms, 40 k-points, 155 bands, k·p interpolation between the k-points): 76 s on 4 vCPUs (Intel Xeon).", "r²SCAN+rVV10 single point with independent-particle optics (14 atoms, 40 k-points, 1 k-point for the optics, 22 empty bands): 34 s on 4 vCPUs (Intel Xeon).", "Together these used 22 vCPU-minutes."]}}